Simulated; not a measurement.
{"material": "amorphous Nb₀.₆Si₀.₄O₁.₄N₀.₆ on GaN", "family": "amorphous insulators on GaN and silicon carbide", "design": {"channel": "GaN", "host": "Nb", "guest": "Si", "share": 0.4, "nitrogen": 0.3}, "what": "one periodic stack of amorphous Nb₀.₆Si₀.₄O₁.₄N₀.₆ and GaN(0001), with two interfaces", "formula": "Ga120Nb23H18N145O59Si15", "method": "Quenched from the melt with the learned potential PET-MAD, and partly relaxed in r²SCAN with the channel's inner planes held. The barriers use this stack's line-up, HSE06 edges for the channel, and dielectric-dependent PBE0 edges for the vibrating glass. The channel is two mirrored halves, whose backs are capped with hydrogen and face each other across a gap.", "check_against_measurements": {"summary": "Barriers for holes were compared with 18 photoemission values from three groups, mostly of simple oxides on GaN. A change of insulator within one group's values was 0.63 eV off, against 1.03 eV for predicting no change, but among the metal oxides alone it was hardly better than predicting no change. Barriers for electrons failed the same check (1.6 eV off, no better than no change), and oxynitrides, the interface's own dipole and the other properties are unchecked.", "properties": {"barrier for holes": {"bar": "missed, with an error in a change of 0.63 eV, where 0.5 was allowed and predicting no change gives 1.03", "least_change_taken_as_resolved": "0.65 eV"}}, "failed": {"barrier for electrons": "an error in a change of 1.63 eV, against a bar of 0.50 and 1.60 for predicting no change"}}, "known_limit": "Against 12 measured cases on GaN and SiC, ten of this method's conduction edges were within about 0.8 eV, as often high as low. MgO's was about 3 eV too low, and that of an oxide of Al and Ti 1.5 eV too high. So a change in the barrier for electrons between insulators was no better than predicting none.", "caveats": ["By our own rule, a cell is partly crystallised if its cations' strongest Bragg peak is over half a perfect crystal's. Glassy ones have 0.15 to 0.4 of it, and some lie between.", "The hybrid's gaps of these glasses can miss those of real films by about 2 eV either way. Silica's is 9.9 eV against a measured 8.9 (Afanas'ev and Stesmans, 2000), and MgO's barriers on GaN are 2.3 eV for holes and 0.1 for electrons, against a measured 1.2 and 2.8 (Supardan and colleagues, 2019)."], "quench_ps": 13.8, "partly_crystallised": false, "strongest_bragg_peak_of_the_cations": 0.248, "barriers_ev": {"electrons": 0.004, "holes": 0.744}, "r2scan_gap_at_one_k_point_ev": 1.578, "largest_force_left_ev_angstrom": 0.09, "structure_from_learned_potential": {"lattice_angstrom": [[9.567, 5.524, 0.0], [-9.567, 5.524, 0.0], [0.0, 0.0, 47.043]], "sites_fractional": [["Ga", 0.0031, 0.4991, 0.5953], ["Ga", 0.1657, 0.8309, 0.5961], ["Ga", 0.002, 0.9968, 0.5948], ["Ga", 0.1717, 0.3363, 0.5938], ["Ga", 0.3359, 0.6691, 0.596], ["Ga", 0.3335, 0.1679, 0.5967], ["Ga", 0.5003, 0.5026, 0.5956], ["Ga", 0.6695, 0.8355, 0.596], ["Ga", 0.5027, 0.0044, 0.5961], ["Ga", 0.6705, 0.3343, 0.5963], ["Ga", 0.8362, 0.6654, 0.5961], ["Ga", 0.8452, 0.1663, 0.5995], ["N", 0.1709, 0.6668, 0.5821], ["N", 0.3326, 0.0003, 0.5833], ["N", 0.1682, 0.1659, 0.5822], ["N", 0.3382, 0.5058, 0.5815], ["N", 0.5031, 0.8378, 0.5833], ["N", 0.5018, 0.3345, 0.583], ["N", 0.6705, 0.6686, 0.5832], ["N", 0.8351, 0.9993, 0.5829], ["N", 0.6764, 0.169, 0.5845], ["N", 0.834, 0.4988, 0.5822], ["N", 0.9994, 0.83, 0.5818], ["N", 0.0025, 0.3326, 0.5829], ["Ga", 0.1674, 0.6667, 0.5411], ["Ga", 0.3328, 0.9999, 0.5415], ["Ga", 0.1672, 0.1662, 0.5409], ["Ga", 0.3343, 0.5014, 0.5405], ["Ga", 0.5003, 0.8339, 0.5414], ["Ga", 0.5002, 0.3334, 0.5414], ["Ga", 0.6677, 0.6671, 0.5413], ["Ga", 0.8334, 0.0004, 0.5414], ["Ga", 0.6691, 0.1673, 0.542], ["Ga", 0.8332, 0.4999, 0.541], ["Ga", 0.9997, 0.8325, 0.5408], ["Ga", 0.9994, 0.3327, 0.5413], ["N", 0.0, 0.5, 0.5276], ["N", 0.1667, 0.8333, 0.5276], ["N", 0.0, 0.0, 0.5276], ["N", 0.1667, 0.3333, 0.5276], ["N", 0.3333, 0.6667, 0.5276], ["N", 0.3333, 0.1667, 0.5276], ["N", 0.5, 0.5, 0.5276], ["N", 0.6667, 0.8333, 0.5276], ["N", 0.5, 0.0, 0.5276], ["N", 0.6667, 0.3333, 0.5276], ["N", 0.8333, 0.6667, 0.5276], ["N", 0.8333, 0.1667, 0.5276], ["Ga", 0.0, 0.5, 0.486], ["Ga", 0.1667, 0.8333, 0.486], ["Ga", 0.0, 0.0, 0.486], ["Ga", 0.1667, 0.3333, 0.486], ["Ga", 0.3333, 0.6667, 0.486], ["Ga", 0.3333, 0.1667, 0.486], ["Ga", 0.5, 0.5, 0.486], ["Ga", 0.6667, 0.8333, 0.486], ["Ga", 0.5, 0.0, 0.486], ["Ga", 0.6667, 0.3333, 0.486], ["Ga", 0.8333, 0.6667, 0.486], ["Ga", 0.8333, 0.1667, 0.486], ["N", 0.1667, 0.6667, 0.4724], ["N", 0.3333, 1.0, 0.4724], ["N", 0.1667, 0.1667, 0.4724], ["N", 0.3333, 0.5, 0.4724], ["N", 0.5, 0.8333, 0.4724], ["N", 0.5, 0.3333, 0.4724], ["N", 0.6667, 0.6667, 0.4724], ["N", 0.8333, 1.0, 0.4724], ["N", 0.6667, 0.1667, 0.4724], ["N", 0.8333, 0.5, 0.4724], ["N", 0.0, 0.8333, 0.4724], ["N", 1.0, 0.3333, 0.4724], ["Ga", 0.1667, 0.6667, 0.4308], ["Ga", 0.3333, 1.0, 0.4308], ["Ga", 0.1667, 0.1667, 0.4308], ["Ga", 0.3333, 0.5, 0.4308], ["Ga", 0.5, 0.8333, 0.4308], ["Ga", 0.5, 0.3333, 0.4308], ["Ga", 0.6667, 0.6667, 0.4308], ["Ga", 0.8333, 1.0, 0.4308], ["Ga", 0.6667, 0.1667, 0.4308], ["Ga", 0.8333, 0.5, 0.4308], ["Ga", 0.0, 0.8333, 0.4308], ["Ga", 1.0, 0.3333, 0.4308], ["N", 0.0, 0.5, 0.4172], ["N", 0.1667, 0.8333, 0.4172], ["N", 0.0, 0.0, 0.4172], ["N", 0.1667, 0.3333, 0.4172], ["N", 0.3333, 0.6667, 0.4172], ["N", 0.3333, 0.1667, 0.4172], ["N", 0.5, 0.5, 0.4172], ["N", 0.6667, 0.8333, 0.4172], ["N", 0.5, 0.0, 0.4172], ["N", 0.6667, 0.3333, 0.4172], ["N", 0.8333, 0.6667, 0.4172], ["N", 0.8333, 0.1667, 0.4172], ["Ga", 0.0, 0.5, 0.3756], ["Ga", 0.1667, 0.8333, 0.3756], ["Ga", 0.0, 0.0, 0.3756], ["Ga", 0.1667, 0.3333, 0.3756], ["Ga", 0.3333, 0.6667, 0.3756], ["Ga", 0.3333, 0.1667, 0.3756], ["Ga", 0.5, 0.5, 0.3756], ["Ga", 0.6667, 0.8333, 0.3756], ["Ga", 0.5, 0.0, 0.3756], ["Ga", 0.6667, 0.3333, 0.3756], ["Ga", 0.8333, 0.6667, 0.3756], ["Ga", 0.8333, 0.1667, 0.3756], ["N", 0.1667, 0.6667, 0.362], ["N", 0.3333, 1.0, 0.362], ["N", 0.1667, 0.1667, 0.362], ["N", 0.3333, 0.5, 0.362], ["N", 0.5, 0.8333, 0.362], ["N", 0.5, 0.3333, 0.362], ["N", 0.6667, 0.6667, 0.362], ["N", 0.8333, 1.0, 0.362], ["N", 0.6667, 0.1667, 0.362], ["N", 0.8333, 0.5, 0.362], ["N", 0.0, 0.8333, 0.362], ["N", 1.0, 0.3333, 0.362], ["H", 0.3333, 1.0, 0.3403], ["H", 0.1667, 0.1667, 0.3403], ["H", 0.3333, 0.5, 0.3403], ["H", 0.5, 0.8333, 0.3403], ["H", 0.6667, 0.6667, 0.3403], ["H", 0.6667, 0.1667, 0.3403], ["H", 0.8333, 0.5, 0.3403], ["H", 0.0, 0.8333, 0.3403], ["H", 1.0, 0.3333, 0.3403], ["Ga", 0.9901, 0.5172, 0.9993], ["Ga", 0.1483, 0.82, 0.9948], ["Ga", 0.9969, 0.0039, 0.0033], ["Ga", 0.1618, 0.3403, 0.9981], ["Ga", 0.3281, 0.663, 0.0008], ["Ga", 0.3301, 0.1622, 0.0033], ["Ga", 0.4918, 0.4896, 0.9991], ["Ga", 0.6587, 0.8297, 0.9992], ["Ga", 0.4946, 0.9951, 0.0018], ["Ga", 0.6629, 0.3316, 0.0008], ["Ga", 0.8358, 0.6621, 0.0009], ["Ga", 0.8318, 0.1728, 0.9998], ["N", 0.1656, 0.6686, 0.0135], ["N", 0.3253, 0.9932, 0.0144], ["N", 0.1632, 0.1712, 0.0126], ["N", 0.3309, 0.4972, 0.0137], ["N", 0.4976, 0.8293, 0.0147], ["N", 0.4967, 0.3304, 0.0146], ["N", 0.6623, 0.6621, 0.0111], ["N", 0.8268, 0.9989, 0.0123], ["N", 0.6629, 0.1645, 0.0134], ["N", 0.8207, 0.4921, 0.0168], ["N", 0.997, 0.841, 0.014], ["N", 0.9967, 0.344, 0.0127], ["Ga", 0.1665, 0.6676, 0.0546], ["Ga", 0.3315, 0.9975, 0.055], ["Ga", 0.1667, 0.1683, 0.0553], ["Ga", 0.333, 0.4995, 0.0549], ["Ga", 0.4995, 0.8326, 0.0556], ["Ga", 0.5008, 0.3338, 0.0556], ["Ga", 0.666, 0.6656, 0.0542], ["Ga", 0.8317, 0.9996, 0.0551], ["Ga", 0.6663, 0.1668, 0.055], ["Ga", 0.8325, 0.4986, 0.0566], ["Ga", 0.0014, 0.8341, 0.0553], ["Ga", 0.0001, 0.3361, 0.0543], ["N", 0.0, 0.5, 0.0688], ["N", 0.1667, 0.8333, 0.0688], ["N", 0.0, 0.0, 0.0688], ["N", 0.1667, 0.3333, 0.0688], ["N", 0.3333, 0.6667, 0.0688], ["N", 0.3333, 0.1667, 0.0688], ["N", 0.5, 0.5, 0.0688], ["N", 0.6667, 0.8333, 0.0688], ["N", 0.5, 0.0, 0.0688], ["N", 0.6667, 0.3333, 0.0688], ["N", 0.8333, 0.6667, 0.0688], ["N", 0.8333, 0.1667, 0.0688], ["Ga", 0.0, 0.5, 0.1104], ["Ga", 0.1667, 0.8333, 0.1104], ["Ga", 0.0, 0.0, 0.1104], ["Ga", 0.1667, 0.3333, 0.1104], ["Ga", 0.3333, 0.6667, 0.1104], ["Ga", 0.3333, 0.1667, 0.1104], ["Ga", 0.5, 0.5, 0.1104], ["Ga", 0.6667, 0.8333, 0.1104], ["Ga", 0.5, 0.0, 0.1104], ["Ga", 0.6667, 0.3333, 0.1104], ["Ga", 0.8333, 0.6667, 0.1104], ["Ga", 0.8333, 0.1667, 0.1104], ["N", 0.1667, 0.6667, 0.124], ["N", 0.3333, 1.0, 0.124], ["N", 0.1667, 0.1667, 0.124], ["N", 0.3333, 0.5, 0.124], ["N", 0.5, 0.8333, 0.124], ["N", 0.5, 0.3333, 0.124], ["N", 0.6667, 0.6667, 0.124], ["N", 0.8333, 1.0, 0.124], ["N", 0.6667, 0.1667, 0.124], ["N", 0.8333, 0.5, 0.124], ["N", 0.0, 0.8333, 0.124], ["N", 1.0, 0.3333, 0.124], ["Ga", 0.1667, 0.6667, 0.1656], ["Ga", 0.3333, 1.0, 0.1656], ["Ga", 0.1667, 0.1667, 0.1656], ["Ga", 0.3333, 0.5, 0.1656], ["Ga", 0.5, 0.8333, 0.1656], ["Ga", 0.5, 0.3333, 0.1656], ["Ga", 0.6667, 0.6667, 0.1656], ["Ga", 0.8333, 1.0, 0.1656], ["Ga", 0.6667, 0.1667, 0.1656], ["Ga", 0.8333, 0.5, 0.1656], ["Ga", 0.0, 0.8333, 0.1656], ["Ga", 1.0, 0.3333, 0.1656], ["N", 0.0, 0.5, 0.1792], ["N", 0.1667, 0.8333, 0.1792], ["N", 0.0, 0.0, 0.1792], ["N", 0.1667, 0.3333, 0.1792], ["N", 0.3333, 0.6667, 0.1792], ["N", 0.3333, 0.1667, 0.1792], ["N", 0.5, 0.5, 0.1792], ["N", 0.6667, 0.8333, 0.1792], ["N", 0.5, 0.0, 0.1792], ["N", 0.6667, 0.3333, 0.1792], ["N", 0.8333, 0.6667, 0.1792], ["N", 0.8333, 0.1667, 0.1792], ["Ga", 0.0, 0.5, 0.2208], ["Ga", 0.1667, 0.8333, 0.2208], ["Ga", 0.0, 0.0, 0.2208], ["Ga", 0.1667, 0.3333, 0.2208], ["Ga", 0.3333, 0.6667, 0.2208], ["Ga", 0.3333, 0.1667, 0.2208], ["Ga", 0.5, 0.5, 0.2208], ["Ga", 0.6667, 0.8333, 0.2208], ["Ga", 0.5, 0.0, 0.2208], ["Ga", 0.6667, 0.3333, 0.2208], ["Ga", 0.8333, 0.6667, 0.2208], ["Ga", 0.8333, 0.1667, 0.2208], ["N", 0.1667, 0.6667, 0.2344], ["N", 0.3333, 1.0, 0.2344], ["N", 0.1667, 0.1667, 0.2344], ["N", 0.3333, 0.5, 0.2344], ["N", 0.5, 0.8333, 0.2344], ["N", 0.5, 0.3333, 0.2344], ["N", 0.6667, 0.6667, 0.2344], ["N", 0.8333, 1.0, 0.2344], ["N", 0.6667, 0.1667, 0.2344], ["N", 0.8333, 0.5, 0.2344], ["N", 0.0, 0.8333, 0.2344], ["N", 1.0, 0.3333, 0.2344], ["H", 0.3333, 1.0, 0.2561], ["H", 0.1667, 0.1667, 0.2561], ["H", 0.3333, 0.5, 0.2561], ["H", 0.5, 0.8333, 0.2561], ["H", 0.6667, 0.6667, 0.2561], ["H", 0.6667, 0.1667, 0.2561], ["H", 0.8333, 0.5, 0.2561], ["H", 0.0, 0.8333, 0.2561], ["H", 1.0, 0.3333, 0.2561], ["O", 0.1388, 0.545, 0.7099], ["O", 0.2692, 0.5189, 0.8144], ["O", 0.9375, 0.9066, 0.6889], ["Nb", 0.8055, 0.7616, 0.7102], ["N", 0.2233, 0.5269, 0.9041], ["N", 0.8641, 0.5551, 0.9198], ["Si", 0.0006, 0.6498, 0.6455], ["Nb", 0.5023, 0.3444, 0.7896], ["N", 0.8658, 0.6452, 0.725], ["Nb", 0.6367, 0.4958, 0.6574], ["O", 0.3701, 0.6869, 0.6359], ["N", 0.2954, 0.3079, 0.9078], ["Nb", 0.4714, 0.0055, 0.8914], ["Nb", 0.5419, 0.6575, 0.7557], ["N", 0.4097, 0.8279, 0.9122], ["O", 0.2007, 0.3565, 0.7305], ["O", 0.7572, 0.6865, 0.9523], ["Nb", 0.4243, 0.2955, 0.931], ["Si", 0.2673, 0.6875, 0.8934], ["Si", 0.6702, 0.7463, 0.932], ["N", 0.512, 0.5261, 0.6368], ["O", 0.1334, 0.9605, 0.8345], ["O", 0.1263, 0.7938, 0.6336], ["Nb", 0.31, 0.5035, 0.936], ["O", 0.9949, 0.6997, 0.8404], ["Nb", 0.938, 0.8788, 0.8087], ["O", 0.6604, 0.0862, 0.8789], ["N", 0.342, 0.6621, 0.9606], ["O", 0.0084, 0.9835, 0.6335], ["O", 0.8607, 0.1796, 0.9619], ["O", 0.1169, 0.0755, 0.7931], ["Si", 0.3597, 0.0129, 0.9501], ["O", 0.6619, 0.6559, 0.6824], ["Nb", 0.4228, 0.6754, 0.8329], ["O", 0.5841, 0.8682, 0.8348], ["O", 0.004, 0.0558, 0.9467], ["O", 0.2159, 0.7591, 0.8096], ["O", 0.3302, 0.3376, 0.7812], ["O", 0.6199, 0.1435, 0.6887], ["O", 0.0108, 0.6519, 0.6796], ["O", 0.2207, 0.3548, 0.6312], ["O", 0.5952, 0.3831, 0.9118], ["N", 0.4837, 0.9751, 0.9618], ["O", 0.5165, 0.6241, 0.9224], ["O", 0.8974, 0.4259, 0.872], ["Si", 0.4622, 0.8235, 0.9478], ["Si", 0.6659, 0.6004, 0.8418], ["Nb", 0.9241, 0.5966, 0.8798], ["N", 0.2804, 0.1403, 0.7397], ["O", 0.5936, 0.2482, 0.7735], ["N", 0.4134, 0.0967, 0.9172], ["Si", 0.2167, 0.1249, 0.822], ["O", 0.6166, 0.8269, 0.9575], ["Nb", 0.3067, 0.327, 0.6616], ["O", 0.363, 0.1545, 0.9643], ["N", 0.1498, 0.3443, 0.9578], ["O", 0.7469, 0.5774, 0.8675], ["O", 0.5293, 0.7487, 0.7903], ["O", 0.5745, 0.5097, 0.7626], ["O", 0.8989, 0.1548, 0.6368], ["N", 0.9775, 0.2215, 0.909], ["Nb", 0.0307, 0.6313, 0.7962], ["Si", 0.998, 0.2055, 0.9451], ["O", 0.1707, 0.8343, 0.7289], ["O", 0.382, 0.1869, 0.8141], ["Si", 0.9063, 0.6869, 0.9435], ["O", 0.3821, 0.6164, 0.7348], ["N", 0.3251, 0.7234, 0.8584], ["O", 0.9974, 0.5117, 0.6337], ["O", 0.3505, 0.1915, 0.6367], ["Nb", 0.1704, 0.2128, 0.7561], ["O", 0.535, 0.8416, 0.6894], ["Si", 0.61, 0.1122, 0.7651], ["O", 0.9757, 0.2549, 0.8542], ["Si", 0.8797, 0.1034, 0.7675], ["N", 0.5007, 0.345, 0.6792], ["N", 0.1928, 0.235, 0.8431], ["O", 0.8175, 0.0564, 0.6907], ["O", 0.6562, 0.8263, 0.6362], ["N", 0.1446, 0.1966, 0.6791], ["O", 0.3608, 0.9914, 0.8603], ["Nb", 0.6614, 0.0227, 0.7078], ["N", 0.6877, 0.7979, 0.7363], ["O", 0.5175, 0.5933, 0.8501], ["O", 0.3416, 0.5075, 0.6842], ["O", 0.6511, 0.3399, 0.6366], ["N", 0.9408, 0.7524, 0.7865], ["Si", 0.2573, 0.5042, 0.7135], ["N", 0.9811, 0.4607, 0.8137], ["Nb", 0.4965, 0.1717, 0.6599], ["Si", 0.9472, 0.9449, 0.9181], ["O", 0.6153, 0.472, 0.8181], ["O", 0.2101, 0.8866, 0.9583], ["O", 0.9802, 0.077, 0.7453], ["O", 0.3414, 0.0411, 0.6849], ["O", 0.4394, 0.4241, 0.9607], ["O", 0.7664, 0.2821, 0.9171], ["O", 0.0543, 0.0361, 0.891], ["Nb", 0.0383, 0.6491, 0.7193], ["N", 0.1321, 0.724, 0.886], ["O", 0.9968, 0.8312, 0.9258], ["O", 0.7709, 0.7565, 0.8297], ["O", 0.0391, 0.5836, 0.7588], ["N", 0.7491, 0.1147, 0.748], ["Nb", 0.8469, 0.2366, 0.8861], ["N", 0.7801, 0.8693, 0.9104], ["O", 0.843, 0.6342, 0.637], ["N", 0.9671, 0.6541, 0.9737], ["O", 0.4874, 0.0242, 0.7405], ["N", 0.0146, 0.2522, 0.7843], ["N", 0.8122, 0.97, 0.7929], ["Nb", 0.0759, 0.3594, 0.8173], ["Si", 0.7295, 0.3949, 0.9297], ["Nb", 0.1973, 0.8166, 0.848], ["O", 0.6767, 0.3624, 0.962], ["Nb", 0.3205, 0.0158, 0.7236], ["O", 0.5866, 0.0187, 0.7933], ["Si", 0.6451, 0.9145, 0.8031], ["Nb", 0.9697, 0.071, 0.6624], ["O", 0.5, 0.0472, 0.6343], ["Nb", 0.5104, 0.7083, 0.6592], ["Nb", 0.1331, 0.2245, 0.8813]]}, "structure_after_r2scan": {"lattice_angstrom": [[9.567, 5.524, 0.0], [-9.567, 5.524, 0.0], [0.0, 0.0, 47.043]], "sites_fractional": [["Ga", 0.004, 0.4989, 0.5953], ["Ga", 0.1671, 0.8309, 0.5958], ["Ga", 0.0026, 0.9964, 0.5951], ["Ga", 0.1728, 0.3362, 0.5942], ["Ga", 0.3374, 0.6688, 0.5964], ["Ga", 0.3345, 0.1674, 0.597], ["Ga", 0.5015, 0.5019, 0.5958], ["Ga", 0.6704, 0.8347, 0.5962], ["Ga", 0.5035, 0.0046, 0.5964], ["Ga", 0.6712, 0.3341, 0.5964], ["Ga", 0.8379, 0.6654, 0.5965], ["Ga", 0.846, 0.1656, 0.5997], ["N", 0.1726, 0.6665, 0.5821], ["N", 0.3338, 0.0006, 0.5833], ["N", 0.1691, 0.1657, 0.5824], ["N", 0.3396, 0.5058, 0.5816], ["N", 0.5043, 0.8379, 0.5834], ["N", 0.5027, 0.334, 0.583], ["N", 0.672, 0.6682, 0.5833], ["N", 0.8358, 0.9987, 0.5829], ["N", 0.6774, 0.169, 0.5845], ["N", 0.835, 0.4989, 0.5822], ["N", 0.0004, 0.8299, 0.5818], ["N", 0.0036, 0.3323, 0.583], ["Ga", 0.1678, 0.6667, 0.5411], ["Ga", 0.333, 0.0001, 0.5415], ["Ga", 0.1673, 0.1663, 0.5411], ["Ga", 0.3345, 0.5015, 0.5407], ["Ga", 0.5003, 0.8339, 0.5415], ["Ga", 0.5003, 0.3334, 0.5415], ["Ga", 0.668, 0.6671, 0.5415], ["Ga", 0.8335, 0.0004, 0.5415], ["Ga", 0.6692, 0.1674, 0.5422], ["Ga", 0.8333, 0.5, 0.5411], ["Ga", 0.9996, 0.8325, 0.5409], ["Ga", 0.9996, 0.3327, 0.5414], ["N", 0.0, 0.5, 0.5276], ["N", 0.1667, 0.8333, 0.5276], ["N", 0.0, 0.0, 0.5276], ["N", 0.1667, 0.3333, 0.5276], ["N", 0.3333, 0.6667, 0.5276], ["N", 0.3333, 0.1667, 0.5276], ["N", 0.5, 0.5, 0.5276], ["N", 0.6667, 0.8333, 0.5276], ["N", 0.5, 0.0, 0.5276], ["N", 0.6667, 0.3333, 0.5276], ["N", 0.8333, 0.6667, 0.5276], ["N", 0.8333, 0.1667, 0.5276], ["Ga", 0.0, 0.5, 0.486], ["Ga", 0.1667, 0.8333, 0.486], ["Ga", 0.0, 0.0, 0.486], ["Ga", 0.1667, 0.3333, 0.486], ["Ga", 0.3333, 0.6667, 0.486], ["Ga", 0.3333, 0.1667, 0.486], ["Ga", 0.5, 0.5, 0.486], ["Ga", 0.6667, 0.8333, 0.486], ["Ga", 0.5, 0.0, 0.486], ["Ga", 0.6667, 0.3333, 0.486], ["Ga", 0.8333, 0.6667, 0.486], ["Ga", 0.8333, 0.1667, 0.486], ["N", 0.1667, 0.6667, 0.4724], ["N", 0.3333, 1.0, 0.4724], ["N", 0.1667, 0.1667, 0.4724], ["N", 0.3333, 0.5, 0.4724], ["N", 0.5, 0.8333, 0.4724], ["N", 0.5, 0.3333, 0.4724], ["N", 0.6667, 0.6667, 0.4724], ["N", 0.8333, 1.0, 0.4724], ["N", 0.6667, 0.1667, 0.4724], ["N", 0.8333, 0.5, 0.4724], ["N", 0.0, 0.8333, 0.4724], ["N", 1.0, 0.3333, 0.4724], ["Ga", 0.1667, 0.6667, 0.4308], ["Ga", 0.3333, 1.0, 0.4308], ["Ga", 0.1667, 0.1667, 0.4308], ["Ga", 0.3333, 0.5, 0.4308], ["Ga", 0.5, 0.8333, 0.4308], ["Ga", 0.5, 0.3333, 0.4308], ["Ga", 0.6667, 0.6667, 0.4308], ["Ga", 0.8333, 1.0, 0.4308], ["Ga", 0.6667, 0.1667, 0.4308], ["Ga", 0.8333, 0.5, 0.4308], ["Ga", 0.0, 0.8333, 0.4308], ["Ga", 1.0, 0.3333, 0.4308], ["N", 0.0, 0.5, 0.4172], ["N", 0.1667, 0.8333, 0.4172], ["N", 0.0, 0.0, 0.4172], ["N", 0.1667, 0.3333, 0.4172], ["N", 0.3333, 0.6667, 0.4172], ["N", 0.3333, 0.1667, 0.4172], ["N", 0.5, 0.5, 0.4172], ["N", 0.6667, 0.8333, 0.4172], ["N", 0.5, 0.0, 0.4172], ["N", 0.6667, 0.3333, 0.4172], ["N", 0.8333, 0.6667, 0.4172], ["N", 0.8333, 0.1667, 0.4172], ["Ga", 0.0, 0.5, 0.3756], ["Ga", 0.1667, 0.8333, 0.3756], ["Ga", 0.0, 0.0, 0.3756], ["Ga", 0.1667, 0.3333, 0.3756], ["Ga", 0.3333, 0.6667, 0.3756], ["Ga", 0.3333, 0.1667, 0.3756], ["Ga", 0.5, 0.5, 0.3756], ["Ga", 0.6667, 0.8333, 0.3756], ["Ga", 0.5, 0.0, 0.3756], ["Ga", 0.6667, 0.3333, 0.3756], ["Ga", 0.8333, 0.6667, 0.3756], ["Ga", 0.8333, 0.1667, 0.3756], ["N", 0.1667, 0.6667, 0.362], ["N", 0.3333, 1.0, 0.362], ["N", 0.1667, 0.1667, 0.362], ["N", 0.3333, 0.5, 0.362], ["N", 0.5, 0.8333, 0.362], ["N", 0.5, 0.3333, 0.362], ["N", 0.6667, 0.6667, 0.362], ["N", 0.8333, 1.0, 0.362], ["N", 0.6667, 0.1667, 0.362], ["N", 0.8333, 0.5, 0.362], ["N", 0.0, 0.8333, 0.362], ["N", 1.0, 0.3333, 0.362], ["H", 0.3333, 1.0, 0.3403], ["H", 0.1667, 0.1667, 0.3403], ["H", 0.3333, 0.5, 0.3403], ["H", 0.5, 0.8333, 0.3403], ["H", 0.6667, 0.6667, 0.3403], ["H", 0.6667, 0.1667, 0.3403], ["H", 0.8333, 0.5, 0.3403], ["H", 0.0, 0.8333, 0.3403], ["H", 1.0, 0.3333, 0.3403], ["Ga", 0.991, 0.5173, 0.9991], ["Ga", 0.1483, 0.8201, 0.9947], ["Ga", 0.9974, 0.0036, 0.003], ["Ga", 0.1625, 0.3404, 0.9981], ["Ga", 0.3289, 0.6632, 0.0006], ["Ga", 0.3308, 0.1621, 0.0032], ["Ga", 0.492, 0.4892, 0.9987], ["Ga", 0.6594, 0.8298, 0.9991], ["Ga", 0.4949, 0.9948, 0.0016], ["Ga", 0.6638, 0.3324, 0.0005], ["Ga", 0.8364, 0.6621, 0.0003], ["Ga", 0.8328, 0.1727, 0.9997], ["N", 0.1664, 0.669, 0.0134], ["N", 0.326, 0.9933, 0.0144], ["N", 0.1639, 0.1711, 0.0126], ["N", 0.3319, 0.4974, 0.0136], ["N", 0.4984, 0.8293, 0.0146], ["N", 0.4976, 0.3306, 0.0144], ["N", 0.6629, 0.6623, 0.0109], ["N", 0.8275, 0.9988, 0.0123], ["N", 0.6637, 0.1651, 0.0131], ["N", 0.8216, 0.4929, 0.0166], ["N", 0.997, 0.8402, 0.0139], ["N", 0.9976, 0.3441, 0.0126], ["Ga", 0.1666, 0.6677, 0.0546], ["Ga", 0.3317, 0.9976, 0.055], ["Ga", 0.1667, 0.1682, 0.0552], ["Ga", 0.3332, 0.4996, 0.0548], ["Ga", 0.4995, 0.8326, 0.0555], ["Ga", 0.5009, 0.3339, 0.0555], ["Ga", 0.666, 0.6656, 0.054], ["Ga", 0.8317, 0.9995, 0.055], ["Ga", 0.6663, 0.167, 0.0549], ["Ga", 0.8325, 0.4987, 0.0564], ["Ga", 0.0012, 0.8341, 0.0552], ["Ga", 0.0002, 0.3363, 0.0542], ["N", 0.0, 0.5, 0.0688], ["N", 0.1667, 0.8333, 0.0688], ["N", 0.0, 0.0, 0.0688], ["N", 0.1667, 0.3333, 0.0688], ["N", 0.3333, 0.6667, 0.0688], ["N", 0.3333, 0.1667, 0.0688], ["N", 0.5, 0.5, 0.0688], ["N", 0.6667, 0.8333, 0.0688], ["N", 0.5, 0.0, 0.0688], ["N", 0.6667, 0.3333, 0.0688], ["N", 0.8333, 0.6667, 0.0688], ["N", 0.8333, 0.1667, 0.0688], ["Ga", 0.0, 0.5, 0.1104], ["Ga", 0.1667, 0.8333, 0.1104], ["Ga", 0.0, 0.0, 0.1104], ["Ga", 0.1667, 0.3333, 0.1104], ["Ga", 0.3333, 0.6667, 0.1104], ["Ga", 0.3333, 0.1667, 0.1104], ["Ga", 0.5, 0.5, 0.1104], ["Ga", 0.6667, 0.8333, 0.1104], ["Ga", 0.5, 0.0, 0.1104], ["Ga", 0.6667, 0.3333, 0.1104], ["Ga", 0.8333, 0.6667, 0.1104], ["Ga", 0.8333, 0.1667, 0.1104], ["N", 0.1667, 0.6667, 0.124], ["N", 0.3333, 1.0, 0.124], ["N", 0.1667, 0.1667, 0.124], ["N", 0.3333, 0.5, 0.124], ["N", 0.5, 0.8333, 0.124], ["N", 0.5, 0.3333, 0.124], ["N", 0.6667, 0.6667, 0.124], ["N", 0.8333, 1.0, 0.124], ["N", 0.6667, 0.1667, 0.124], ["N", 0.8333, 0.5, 0.124], ["N", 0.0, 0.8333, 0.124], ["N", 1.0, 0.3333, 0.124], ["Ga", 0.1667, 0.6667, 0.1656], ["Ga", 0.3333, 1.0, 0.1656], ["Ga", 0.1667, 0.1667, 0.1656], ["Ga", 0.3333, 0.5, 0.1656], ["Ga", 0.5, 0.8333, 0.1656], ["Ga", 0.5, 0.3333, 0.1656], ["Ga", 0.6667, 0.6667, 0.1656], ["Ga", 0.8333, 1.0, 0.1656], ["Ga", 0.6667, 0.1667, 0.1656], ["Ga", 0.8333, 0.5, 0.1656], ["Ga", 0.0, 0.8333, 0.1656], ["Ga", 1.0, 0.3333, 0.1656], ["N", 0.0, 0.5, 0.1792], ["N", 0.1667, 0.8333, 0.1792], ["N", 0.0, 0.0, 0.1792], ["N", 0.1667, 0.3333, 0.1792], ["N", 0.3333, 0.6667, 0.1792], ["N", 0.3333, 0.1667, 0.1792], ["N", 0.5, 0.5, 0.1792], ["N", 0.6667, 0.8333, 0.1792], ["N", 0.5, 0.0, 0.1792], ["N", 0.6667, 0.3333, 0.1792], ["N", 0.8333, 0.6667, 0.1792], ["N", 0.8333, 0.1667, 0.1792], ["Ga", 0.0, 0.5, 0.2208], ["Ga", 0.1667, 0.8333, 0.2208], ["Ga", 0.0, 0.0, 0.2208], ["Ga", 0.1667, 0.3333, 0.2208], ["Ga", 0.3333, 0.6667, 0.2208], ["Ga", 0.3333, 0.1667, 0.2208], ["Ga", 0.5, 0.5, 0.2208], ["Ga", 0.6667, 0.8333, 0.2208], ["Ga", 0.5, 0.0, 0.2208], ["Ga", 0.6667, 0.3333, 0.2208], ["Ga", 0.8333, 0.6667, 0.2208], ["Ga", 0.8333, 0.1667, 0.2208], ["N", 0.1667, 0.6667, 0.2344], ["N", 0.3333, 1.0, 0.2344], ["N", 0.1667, 0.1667, 0.2344], ["N", 0.3333, 0.5, 0.2344], ["N", 0.5, 0.8333, 0.2344], ["N", 0.5, 0.3333, 0.2344], ["N", 0.6667, 0.6667, 0.2344], ["N", 0.8333, 1.0, 0.2344], ["N", 0.6667, 0.1667, 0.2344], ["N", 0.8333, 0.5, 0.2344], ["N", 0.0, 0.8333, 0.2344], ["N", 1.0, 0.3333, 0.2344], ["H", 0.3333, 1.0, 0.2561], ["H", 0.1667, 0.1667, 0.2561], ["H", 0.3333, 0.5, 0.2561], ["H", 0.5, 0.8333, 0.2561], ["H", 0.6667, 0.6667, 0.2561], ["H", 0.6667, 0.1667, 0.2561], ["H", 0.8333, 0.5, 0.2561], ["H", 0.0, 0.8333, 0.2561], ["H", 1.0, 0.3333, 0.2561], ["O", 0.1392, 0.5367, 0.7096], ["O", 0.2702, 0.5151, 0.8144], ["O", 0.9324, 0.9028, 0.6889], ["Nb", 0.805, 0.7548, 0.7105], ["N", 0.2278, 0.523, 0.9033], ["N", 0.8638, 0.5555, 0.9192], ["Si", 0.0059, 0.6511, 0.6457], ["Nb", 0.4952, 0.3318, 0.7889], ["N", 0.8612, 0.6301, 0.7229], ["Nb", 0.6397, 0.4946, 0.6577], ["O", 0.3743, 0.6847, 0.636], ["N", 0.2967, 0.3027, 0.9076], ["Nb", 0.4711, 0.0028, 0.8912], ["Nb", 0.5397, 0.6463, 0.7565], ["N", 0.4092, 0.8252, 0.9118], ["O", 0.2038, 0.3486, 0.7299], ["O", 0.761, 0.6906, 0.952], ["Nb", 0.428, 0.294, 0.9308], ["Si", 0.2695, 0.6835, 0.8928], ["Si", 0.6727, 0.7497, 0.9319], ["N", 0.5151, 0.5229, 0.6366], ["O", 0.1332, 0.9594, 0.8352], ["O", 0.1304, 0.7946, 0.6332], ["Nb", 0.3124, 0.5029, 0.936], ["O", 0.9942, 0.7048, 0.8398], ["Nb", 0.9388, 0.8684, 0.8098], ["O", 0.6603, 0.0883, 0.8789], ["N", 0.3422, 0.6606, 0.9603], ["O", 0.0056, 0.9784, 0.6336], ["O", 0.8627, 0.1783, 0.9618], ["O", 0.1143, 0.0685, 0.7931], ["Si", 0.3593, 0.0129, 0.95], ["O", 0.6608, 0.654, 0.6825], ["Nb", 0.4251, 0.6708, 0.8334], ["O", 0.5879, 0.862, 0.8354], ["O", 0.006, 0.0554, 0.9465], ["O", 0.2181, 0.7592, 0.8095], ["O", 0.3255, 0.3338, 0.7818], ["O", 0.6224, 0.1439, 0.6887], ["O", 0.0215, 0.6549, 0.6795], ["O", 0.2223, 0.3544, 0.6313], ["O", 0.5971, 0.3796, 0.9109], ["N", 0.481, 0.9717, 0.9616], ["O", 0.519, 0.6259, 0.9224], ["O", 0.8958, 0.425, 0.872], ["Si", 0.4616, 0.8219, 0.9474], ["Si", 0.6591, 0.5882, 0.841], ["Nb", 0.9226, 0.5956, 0.8792], ["N", 0.2864, 0.1339, 0.7421], ["O", 0.5922, 0.2375, 0.7739], ["N", 0.4124, 0.0943, 0.9171], ["Si", 0.2124, 0.1223, 0.8221], ["O", 0.6173, 0.8276, 0.9574], ["Nb", 0.3082, 0.3245, 0.6615], ["O", 0.3664, 0.1556, 0.9644], ["N", 0.1518, 0.3446, 0.9577], ["O", 0.7433, 0.5674, 0.8662], ["O", 0.5289, 0.7399, 0.791], ["O", 0.5691, 0.4958, 0.7614], ["O", 0.8988, 0.1526, 0.6368], ["N", 0.9818, 0.2245, 0.9091], ["Nb", 0.0339, 0.629, 0.7963], ["Si", 0.0002, 0.2052, 0.9451], ["O", 0.1681, 0.8289, 0.7284], ["O", 0.3766, 0.1786, 0.8136], ["Si", 0.9083, 0.6878, 0.9429], ["O", 0.383, 0.6121, 0.7349], ["N", 0.3261, 0.7217, 0.8579], ["O", 0.0009, 0.5123, 0.6335], ["O", 0.3516, 0.1897, 0.6367], ["Nb", 0.1697, 0.2056, 0.7565], ["O", 0.5417, 0.8413, 0.6895], ["Si", 0.6087, 0.1027, 0.7655], ["O", 0.9778, 0.2588, 0.8547], ["Si", 0.8812, 0.0983, 0.7685], ["N", 0.5034, 0.3437, 0.6792], ["N", 0.1882, 0.2349, 0.8423], ["O", 0.8223, 0.0619, 0.6914], ["O", 0.659, 0.8239, 0.6364], ["N", 0.1449, 0.1928, 0.6784], ["O", 0.3613, 0.9887, 0.86], ["Nb", 0.6647, 0.023, 0.7082], ["N", 0.6884, 0.7865, 0.7375], ["O", 0.5134, 0.5828, 0.8508], ["O", 0.3445, 0.5032, 0.6844], ["O", 0.6528, 0.3391, 0.6365], ["N", 0.9463, 0.7509, 0.7858], ["Si", 0.2593, 0.4978, 0.7139], ["N", 0.9855, 0.4606, 0.8143], ["Nb", 0.499, 0.1702, 0.6606], ["Si", 0.9493, 0.946, 0.9177], ["O", 0.6064, 0.4597, 0.8174], ["O", 0.2084, 0.8894, 0.9584], ["O", 0.9803, 0.0728, 0.7457], ["O", 0.3446, 0.0456, 0.6858], ["O", 0.4401, 0.424, 0.9603], ["O", 0.7723, 0.2827, 0.9178], ["O", 0.0559, 0.0395, 0.8908], ["Nb", 0.0392, 0.6408, 0.7196], ["N", 0.1334, 0.7183, 0.885], ["O", 0.9976, 0.8304, 0.9244], ["O", 0.7604, 0.7398, 0.8271], ["O", 0.0432, 0.5812, 0.7588], ["N", 0.7496, 0.1088, 0.7485], ["Nb", 0.8484, 0.2366, 0.8861], ["N", 0.782, 0.8719, 0.9101], ["O", 0.847, 0.6343, 0.6371], ["N", 0.968, 0.6533, 0.9731], ["O", 0.4885, 0.0164, 0.7402], ["N", 0.0164, 0.2489, 0.7845], ["N", 0.813, 0.9644, 0.7935], ["Nb", 0.0803, 0.3566, 0.8177], ["Si", 0.7311, 0.3945, 0.9293], ["Nb", 0.1985, 0.8157, 0.8477], ["O", 0.6766, 0.3636, 0.9615], ["Nb", 0.3213, 0.0089, 0.7242], ["O", 0.582, 0.005, 0.7931], ["Si", 0.6459, 0.9056, 0.8035], ["Nb", 0.9681, 0.0665, 0.6626], ["O", 0.4997, 0.0454, 0.6344], ["Nb", 0.5143, 0.7066, 0.6597], ["Nb", 0.1348, 0.2284, 0.8816]]}, "definitions": "The barrier for holes is the channel's valence edge less the insulator's, and that for electrons is the insulator's conduction edge less the channel's. By our own rule, the glass's valence edge passes over one filled level for every 20 anions, which in oxides usually puts it 0.2 to 0.7 eV under the highest, and with nitrogen can put it further. Its conduction edge passes over up to as many empty levels that are spread over fewer than ten atoms.", "run_times": ["r²SCAN and HSE06 on the channel's crystal (4 atoms): 11 s on 16 vCPUs (Intel Xeon).", "melt, quench and vibrations of the glass with PET-MAD, 6 runs (105 atoms): 771 to 2,926 s each on 4 vCPUs (AMD EPYC, Intel Xeon).", "r²SCAN relaxation of the glass in the DFT code, 6 runs (105 atoms): 146 to 592 s each on 16 vCPUs (AMD EPYC, Intel Xeon).", "levels of the glass in the DFT code, once with HSE06 and twice with dielectric-dependent PBE0, 6 runs (105 atoms): 245 to 560 s each on 16 vCPUs (AMD EPYC, Intel Xeon).", "melt and quench of the insulator on the channel with PET-MAD, 10 runs (290 atoms): 777 to 7,486 s each on 16 vCPUs (AMD EPYC, Intel Xeon).", "r²SCAN relaxation of the stack in the DFT code, 10 runs (380 atoms): 376 to 1,000 s each on 16 vCPUs (AMD EPYC, Intel Xeon)."]}